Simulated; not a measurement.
{"formula": "TmAu2", "space_group": "I4/mmm", "property": "relaxed structure and ground state", "method": {"name": "vdW-DF-cx", "program": "VASP 6.6.1", "in_general": "The crystal is relaxed with density functional theory in VASP, a plane-wave PAW code, using vdW-DF-cx, a nonlocal van der Waals functional, with spin. DFT starts from a learned potential's guess (PET-MAD or PET-OMat) where that lies near the starting structure, and from the starting structure too where the guess goes far. A few collinear magnetic orders are tried wherever a moment survives, and the relaxation keeps the starting symmetry unless such an order lowers it. All this is at 0 K, for perfectly ordered crystals, without zero-point energy, spin–orbit coupling or a Hubbard U. VASP gives the energies, forces and stresses, and our own optimiser moves the atoms and the cell, with the stress corrected for the finite cutoff.", "caveats": ["Holding 4f in the core can leave false steps in formation energy against La and Lu, which keep it in the valence. We haven't measured them in vdW-DF-cx. A frozen 4f shell overstates the lanthanides' contraction. In our r²SCAN tests against measured cells, insulators' volumes were typically 2% too large with Pr or Nd and 1 to 2% too small with Dy to Tm, against 0.5% too large with Y, La or Lu.", "Our PAW files hold the 4f electrons of Tm in the core, as those of a trivalent ion, so its 4f moments and levels are left out unless a method treats that shell by name."]}, "notes": ["Tm is calculated as trivalent, with its 4f electrons held in the core, so their moment and levels are left out.", "Holding 4f in the core can leave false steps in formation energy against La and Lu, which keep it in the valence. We haven't measured them in vdW-DF-cx. A frozen 4f shell overstates the lanthanides' contraction. In our r²SCAN tests against measured cells, insulators' volumes were typically 2% too large with Pr or Nd and 1 to 2% too small with Dy to Tm, against 0.5% too large with Y, La or Lu."], "structure": {"cell": {"a": 3.64, "c": 8.879}, "sites": [["Tm", "2a", 0, 0, 0], ["Au", "4e", 0, 0, 0.335]], "relaxed_in": "vdW-DF-cx", "starting_structure": "a measured one from the Crystallography Open Database", "before_relaxation": {"space_group": "I4/mmm", "cell": {"a": 3.644, "c": 8.896}, "sites": [["Tm", "2a", 0, 0, 0], ["Au", "4e", 0, 0, 0.333]]}}, "values": {"volume_Å3_per_atom": 19.61, "density_g_per_cm3": 15.89, "formation_energy_eV_per_atom": -0.927, "band_gap_eV": 0.0, "magnetic_order_without_4f_moments": "none"}, "measured": ["Measured at an unlisted temperature: a = 3.644 Å and c = 8.896 Å (Atoji, The Journal of Chemical Physics, 1970; COD 1510472). The relaxed volume is 0.4% smaller. In the measured cell, the relaxed fractional coordinates put every atom within 0.02 Å of its measured place."], "notes_on_the_results": {"notes": ["Relaxed TmAu₂: space group I4/mmm, 3 atoms in the primitive cell, 19.61 Å³ per atom, 15.89 g/cm³", "Neighbours: Tm has 10 Au (8 at 2.96 and 2 at 2.97 Å) and 4 Tm at 3.64 Å. Au has 5 Au (1 at 2.93 and 4 at 2.98 Å) and 5 Tm (4 at 2.96 and 1 at 2.97 Å).", "Formation energy: −0.927 eV per atom, from hcp Tm (space group P6_3/mmc) and fcc Au (space group Fm-3m).", "Magnetism: no moments. No lower state came from starting with parallel spins. Tm's 4f moment is left out, since its 4f electrons are held in the core.", "Band gap (vdW-DF-cx): none, so it is a metal. The density of states at the Fermi level, averaged over about 0.1 eV, is 0.32 per eV per atom."]}, "run_times": {"this_calculation": ["VASP, vdW-DF-cx single point, 3 runs (3 atoms, light settings): from 16 s (75 k-points, spin-polarised) to 32 s (400 k-points, spin-polarised) on 16 vCPUs, summing to 65 s.", "The learned potential PET-OMat, finite-difference Hessian to precondition DFT's relaxation, 2 runs (3 atoms): 6 to 10 s each on 4 vCPUs (AMD EPYC).", "VASP, vdW-DF-cx relaxation, 2 runs (3 atoms): 60 s (400 k-points, 4 steps) and 2.3 min (1,944 k-points, 3 steps) on 16 vCPUs (AMD EPYC).", "VASP, vdW-DF-cx single point with band energies (3 atoms, 864 k-points, bands at 184 k-points): 44 s on 16 vCPUs (Intel Xeon).", "Together these used 83 vCPU-minutes."]}}